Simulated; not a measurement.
{"formula": "CsMgPdCl6", "space_group": "C2", "property": "electric field gradients and quadrupole couplings", "method": {"name": "r²SCAN+rVV10", "program": "dft", "known_error": "In our tests on 74 crystals, none a known magnet or with a U, 83 quadrupole couplings lay typically 10% from the measured ones, but small ones can be far off, and in four salts with nearly degenerate d orbitals Fe's Mössbauer splittings were mostly 1.6 to 3 times too large."}, "notes": ["The gradients are for atoms at rest. Vzz is the tensor's principal value of largest size. A coupling is the size of eQVzz/h, for the isotope's tabulated quadrupole moment Q (Stone, IAEA, INDC(NDS)-0833, 2021). A site's number counts its element's sites in the structure's order.", "The gradients are those of the magnetic state, whose order, uneven filling of the orbitals or slight distortion can give a site a gradient or an asymmetry that the structure's symmetry forbids. Where it makes a site's atoms differ, the largest is given. An NQR line leaves out the hyperfine field of that order, which would split it.", "The remaining notes are on the crystal's structure and ground state.", "Without a U, the gap in r²SCAN+rVV10 of a compound with moments on an open d shell can be several times too narrow.", "r²SCAN+rVV10 can choose the wrong magnetic order, or give one to a crystal that really has none."], "caution": "Some of these results are doubtful; see the notes after them.", "values": {"sites": {"Cs": {"Vzz_1e21_V_per_m2": -8.56, "asymmetry": 0.16, "isotope": "133Cs", "quadrupole_coupling_size_MHz": 0.71, "highest_NQR_line_MHz": 0.152}, "Mg": {"Vzz_1e21_V_per_m2": 0.51, "asymmetry": 0.78, "isotope": "25Mg", "quadrupole_coupling_size_MHz": 2.47, "highest_NQR_line_MHz": 0.677}, "Pd": {"Vzz_1e21_V_per_m2": null}, "Cl1": {"Vzz_1e21_V_per_m2": 20.6, "asymmetry": 0.37, "Vzz_axis": "towards a neighbouring Pd", "isotope": "35Cl", "quadrupole_coupling_size_MHz": 40.7, "highest_NQR_line_MHz": 20.8}, "Cl2": {"Vzz_1e21_V_per_m2": 19.9, "asymmetry": 0.44, "Vzz_axis": "towards a neighbouring Pd", "isotope": "35Cl", "quadrupole_coupling_size_MHz": 39.4, "highest_NQR_line_MHz": 20.3}, "Cl3": {"Vzz_1e21_V_per_m2": 10.2, "asymmetry": 0.8, "Vzz_axis": "towards a neighbouring Pd", "isotope": "35Cl", "quadrupole_coupling_size_MHz": 20.1, "highest_NQR_line_MHz": 11.1}}}, "structure": {"cell": {"a": 6.449, "b": 10.669, "c": 7.86, "beta": 92.43}, "sites": [["Cs", "2a", 0, 0, 0], ["Mg", "2b", 0, 0.6646, 0.5], ["Pd", "2b", 0, 0.3224, 0.5], ["Cl", "4c", 0.1412, 0.4817, 0.6716], ["Cl", "4c", 0.1761, 0.171, 0.6682], ["Cl", "4c", 0.1875, 0.806, 0.6946]], "relaxed_in": "r²SCAN+rVV10", "starting_structure": "a calculated one from the Alexandria database"}, "ground_state": {"method": "r²SCAN+rVV10", "program": "dft", "energy_above_hull_meV_per_atom": 77, "magnetic_order": "ferromagnetic", "kind_of_order_is_decided_in_this_method": false}, "notes_on_the_results": {"notes": ["In 10²¹ V/m², Vzz comes out as −10.5 (asymmetry 0.05) at Pd. That isn't given as a value, since it's what is left of large parts that cancel, on which our codes have disagreed.", "By Löwdin's projections, Cl1's p orbital along the axis of Vzz holds 1.59 electrons, and the two across it 1.94 each on average; Cl2's p orbital along the axis of Vzz holds 1.60 electrons, and the two across it 1.93 each on average; Cl3's p orbital along the axis of Vzz holds 1.74 electrons, and the two across it 1.92 each on average. These counts move charge from anions to cations, so they compare only between sites with like neighbours, and to about 0.03 electron. In our tests such counts followed large changes of a gradient, but not always those of about 10%.", "Where the asymmetry is near 1, Vzz's sign and axis say little.", "The remaining notes are on the crystal's structure and ground state.", "The magnetic order is undecided, since the lowest states are too close to rank with confidence."]}, "run_times": {"this_property": ["r²SCAN+rVV10 single point with electric field gradients (9 atoms, 144 k-points, spin-polarised): 43 s on 16 vCPUs (Intel Xeon).", "r²SCAN+rVV10 single point (9 atoms, 144 k-points, spin-polarised): 19 s on 16 vCPUs (AMD EPYC).", "Together these used 17 vCPU-minutes."]}}